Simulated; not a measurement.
{"what": "the Al 2p and O 1s XPS lines at a defect", "defect": "a vacancy of O", "place": "3.7 Å from the electrode's outer plane at interface 1, in the amorphous Al₂O₃", "stack": "amorphous Al₂O₃ between Mo(110) electrodes with 6.2 more O per nm²", "series": ["XPS lines: A vacancy of O, in a stack of amorphous Al₂O₃ between Mo(110) electrodes with 6.2 more O per nm², by its depth"], "model": "The clean cell has 259 atoms and an area of 112 Å², with sides of 10.3 and 10.9 Å. It repeats the electrode and the oxide with no vacuum, so it's a shorted capacitor with two interfaces, whose outer planes of metal are 19.3 Å apart. The electrode is 5 atomic planes of bcc Mo(110). It has r²SCAN's lattice. The oxide has 7 O atoms beyond its formula for each interface. So thin a glass lies partly in layers along the electrodes. The learned potential PET-MAD melted the oxide and cooled it over 19 ps to its bulk's density, with springs that kept the electrode whole and the layers from mixing. r²SCAN took one of 3 such stacks, in which less space charge was frozen than in the lowest, tried 14 local disturbances on it (none of the last round lowered it by over 0.06 eV), and relaxed its atoms and period. It is one model, and a real interface has many structures. A barrier comes from a straight line through the oxide's inner potentials, extended towards the metal, though in a glass they can bend. ", "method": "XPS binding energies by ΔSCF in VASP 6.6.1, with plane waves to 420 eV and PAW potentials, in the meta-GGA r²SCAN, the meta-GGA LAK and the GGA PBEsol, each self-consistent. A binding energy is the total energy with one core electron taken from one atom, less the ground state's, with the atoms held. The valence electrons relax about the hole. The hole is spherical and has no spin, and the other core electrons are frozen, so there are no multiplets, spin–orbit splittings, satellites or widths. The structures were relaxed beforehand in our DFT code's r²SCAN. The runs have the one k-point (¼, ¼, 0), 0.2 eV of Gaussian smearing and no spin. The electron goes to the Fermi level, so the cell stays neutral. The hole's periodic images are removed by this study's own model of a Gaussian charge between grounded plates, with the oxide's calculated optical permittivity. The metal's electrons screen the hole, partly on its own atom, whose gain is counted in the bands within about 1 eV of the Fermi level. Holes are made only in the metal and within about 5.5 Å of it, since in so small a cell a further one and its images can pull the oxide's conduction band down to the Fermi level. The defect has the lowest form that a search found near its site, from starts that were built by rule or proposed by learned potentials. It's named as it was built, and its bonds show what it became. Only a few of the added and near atoms have a hole. Most near ones were picked for a bond to an added atom or for the largest change of their potential in our DFT code, so they aren't typical. The Fermi level sets its charge. Its own images are removed by that model too, with the static permittivity and a charge that is fitted to the far atoms' levels. The PAW files are Al_GW, Mo_sv and O. Where mixing didn't settle, a run went on by direct minimisation, and any error from FEXCP is that first try's.", "known_errors": "Against measurements, this study's HSE06 values (r²SCAN's at metals) were off on average by 0.32 eV (28.4%) in 55 shifts of atoms at interfaces or defects (with the right sign in 50 of the 51 of 0.3 eV or more), 0.33 eV (12.1%) in 16 shifts between layers (with the right sign in 16 of the 16 of 0.3 eV or more) and 0.42 eV (42% of a typical shift of 1 eV) in 38 lines counted from another element's or from a metal's Fermi level. Our marks are 25% with nine right signs in ten for each of the first two groups, and 0.5 eV for the third. By those, the first misses. Without GeO₂'s values, whose miss led us to change Ge's PAW file, the first group was 0.29 eV (26.6%) off, and the first misses. 49 more measured values have no calculated one. A measured peak's assignment to a bonding is itself often inferred, and some were measured on another shell, as Ga's and Ge's 3d. Of the shifts in the first two groups, O's 12 were 0.50 eV (32.1%) off. As a test of the frozen core, HSE06's shifts between gas molecules were set against all-electron ΔSCF in PySCF: Al 2p was, on average over 2 shifts, 0.15 eV (12%) off; O 1s was, on average over 15 shifts, 0.02 eV (1%) off. The oxide's binding energies include this model's interface dipole, and are probably too high: against 18 measurements, such stacks' barriers for electrons in our DFT code's HSE06 were 0.8 eV off on average (25%) with oxidised interfaces and 1.3 eV (42%) with stoichiometric ones, mostly too low. In r²SCAN, in two stacks on Ru, a 4 × 4 mesh of k-points lowered the metal's line by 0.12 to 0.13 eV, which can be most of a metal atom's shift, and six of the oxide's by up to 0.06 eV (6% of a shift of 1 eV). In four stacks, twice the area moved eight of the oxide's lines by −0.07 to +0.12 eV. It raised most those whose hole draws part of an electron into the oxide, as happens where the barrier is low. ", "notes": ["A hole within 3.5 Å of the metal can take much of an electron from it. Its value is then that of this well-screened state, which lies up to about 1 eV under the poorly screened one, may hold only part of the line's intensity, and doesn't count in a mean line. That is so in r²SCAN, LAK and PBEsol for Al111 with the defect."], "conventions": "A shift is positive where the binding energy is higher, and counts from a layer's mean line in the clean stack: Al 2p and O 1s from that of the amorphous Al₂O₃. A mean line is that of the layer's regular inner atoms, with their mean initial state and the mean screening of up to three of them. In the oxide they are those 3 to 5.5 Å from the metal, which screens them more than it would a thick film, and so unevenly that this zero is uncertain by a few tenths of an eV. A shift's initial-state part is that of the core's Kohn–Sham level in the ground state, and its final-state part is the rest, which comes from how the hole is screened. Each binding energy is calculated as a difference from the same line in a gas, and put on an absolute scale by the measured Al 2p at 79.33 eV in Al(C₅H₇O₂)₃ (as given in Schaaf, Lawrence Berkeley Laboratory preprint LBL-4176, 1975, on an old scale that is probably about 0.2 eV low) and O 1s at 539.9 eV in H₂O (as given in Huang, J. Chem. Theory Comput., 20, 7990, 2024). A shift uses no measured value. Bader charges are our DFT code's, in r²SCAN, without the hole. Atoms keep their numbers in the clean stack. A depth counts from the plane that divides two layers, which an interface's own atoms can lie on either side of. Added atoms follow the last. A change is an atom's binding energy with the defect, less its own in the clean stack. Places in Å count from the defect's centre, with z across the layers.", "mean_lines_of_the_clean_stack": [{"line": "Al 2p", "layer": "amorphous Al₂O₃", "inner_atoms": 22, "of_which_a_hole_counts_in_the_mean": 3, "shift_eV": "the zero", "Al 2p binding energy from the Fermi level, eV": {"r²SCAN": 75.41, "LAK": 75.43, "PBEsol": 75.36}, "standard_deviation_of_their_initial_state_shifts_in_PBEsol_eV": 0.25, "part of the line that is screening by the other layers, in the continuum model, eV": -0.49}, {"line": "O 1s", "layer": "amorphous Al₂O₃", "inner_atoms": 34, "of_which_a_hole_counts_in_the_mean": 3, "shift_eV": "the zero", "O 1s binding energy from the Fermi level, eV": {"r²SCAN": 531.95, "LAK": 531.96, "PBEsol": 531.96}, "standard_deviation_of_their_initial_state_shifts_in_PBEsol_eV": 0.45, "part of the line that is screening by the other layers, in the continuum model, eV": -0.55}], "the_same_atoms_in_the_clean_stack": [{"atom": "Al111", "place": "2.9 Å into the amorphous Al₂O₃ from the electrode's outer plane at interface 1", "bonds_angstrom": {"O215": 1.793, "O166": 1.812, "O246": 1.816, "O249": 1.882, "O173": 2.137}, "bader_charge": 2.59, "Al 2p shift, eV": {"r²SCAN": 0.32, "LAK": 0.32, "PBEsol": 0.29}, "parts_of_PBEsol's_shift_eV": {"initial_state": 0.64, "final_state": -0.35}, "Al 2p binding energy from the Fermi level, eV": {"r²SCAN": 75.72, "LAK": 75.75, "PBEsol": 75.65}, "its_gain_of_electrons_with_the_hole_in_r²SCAN": 0.04}, {"atom": "O173", "place": "4.4 Å into the amorphous Al₂O₃ from the electrode's outer plane at interface 1", "bonds_angstrom": {"Al242": 1.824, "Al136": 1.844, "Al197": 1.903, "Al111": 2.137}, "bader_charge": -1.75, "O 1s shift, eV": {"r²SCAN": 1.18, "LAK": 1.17, "PBEsol": 1.15}, "parts_of_PBEsol's_shift_eV": {"initial_state": 1.11, "final_state": 0.04}, "O 1s binding energy from the Fermi level, eV": {"r²SCAN": 533.14, "LAK": 533.13, "PBEsol": 533.11}, "its_gain_of_electrons_with_the_hole_in_r²SCAN": 0.0}, {"atom": "O87", "place": "3.3 Å into the amorphous Al₂O₃ from the electrode's outer plane at interface 1", "bonds_angstrom": {"Al136": 1.762, "Al120": 1.766, "Al131": 1.804}, "bond_angles_degrees": [103, 116, 130], "bader_charge": -1.73, "O 1s shift, eV": {"r²SCAN": 0.29, "LAK": 0.31, "PBEsol": 0.29}, "parts_of_PBEsol's_shift_eV": {"initial_state": 0.18, "final_state": 0.11}, "O 1s binding energy from the Fermi level, eV": {"r²SCAN": 532.24, "LAK": 532.27, "PBEsol": 532.24}, "its_gain_of_electrons_with_the_hole_in_r²SCAN": 0.0}], "with_the_defect": [{"place": "3.7 Å into the amorphous Al₂O₃ from the electrode's outer plane at interface 1", "atoms_with_a_hole": [{"atom": "Al111", "which": "1.9 Å from the defect's centre", "place": "2.9 Å into the amorphous Al₂O₃ from the electrode's outer plane at interface 1", "bonds_angstrom": {"O215": 1.79, "O166": 1.801, "O246": 1.814, "O173": 2.082}, "bader_charge": 2.36, "Al 2p shift, eV": {"r²SCAN": -0.31, "LAK": -0.28, "PBEsol": -0.3}, "parts_of_PBEsol's_shift_eV": {"initial_state": 0.76, "final_state": -1.06}, "Al 2p binding energy from the Fermi level, eV": {"r²SCAN": 75.09, "LAK": 75.15, "PBEsol": 75.06}, "its_gain_of_electrons_with_the_hole_in_r²SCAN": 0.14, "change_eV": {"r²SCAN": -0.63, "LAK": -0.6, "PBEsol": -0.59}, "parts_of_PBEsol's_change_eV": {"initial_state": 0.11, "final_state": -0.7}}, {"atom": "O173", "which": "2.5 Å from the defect's centre", "place": "4.4 Å into the amorphous Al₂O₃ from the electrode's outer plane at interface 1", "bonds_angstrom": {"Al242": 1.844, "Al136": 1.848, "Al197": 1.944, "Al111": 2.082}, "bader_charge": -1.78, "O 1s shift, eV": {"r²SCAN": 1.23, "LAK": 1.21, "PBEsol": 1.16}, "parts_of_PBEsol's_shift_eV": {"initial_state": 1.4, "final_state": -0.24}, "O 1s binding energy from the Fermi level, eV": {"r²SCAN": 533.18, "LAK": 533.17, "PBEsol": 533.12}, "its_gain_of_electrons_with_the_hole_in_r²SCAN": 0.0, "change_eV": {"r²SCAN": 0.04, "LAK": 0.04, "PBEsol": 0.01}, "parts_of_PBEsol's_change_eV": {"initial_state": 0.29, "final_state": -0.28}}, {"atom": "O87", "which": "2.5 Å from the defect's centre", "place": "3.3 Å into the amorphous Al₂O₃ from the electrode's outer plane at interface 1", "bonds_angstrom": {"Al136": 1.757, "Al120": 1.791, "Al131": 1.826}, "bond_angles_degrees": [102, 121, 126], "bader_charge": -1.77, "O 1s shift, eV": {"r²SCAN": 0.16, "LAK": 0.17, "PBEsol": 0.15}, "parts_of_PBEsol's_shift_eV": {"initial_state": 0.32, "final_state": -0.17}, "O 1s binding energy from the Fermi level, eV": {"r²SCAN": 532.11, "LAK": 532.13, "PBEsol": 532.11}, "its_gain_of_electrons_with_the_hole_in_r²SCAN": 0.0, "change_eV": {"r²SCAN": -0.13, "LAK": -0.14, "PBEsol": -0.14}, "parts_of_PBEsol's_change_eV": {"initial_state": 0.14, "final_state": -0.28}}], "near_atoms_angstrom": {"Al120": [-0.93, -1.19, -0.73], "Al226": [-1.16, 1.14, 0.72], "Al111": [1.64, 0.57, -0.8], "Al136": [1.01, -1.97, 1.05], "O87": [0.3, -2.46, -0.47], "O173": [2.34, -0.74, 0.66], "O166": [0.91, 1.1, -2.35], "O168": [-0.6, 2.71, 0.08], "O90": [-1.41, 0.49, 2.37], "O252": [-1.35, -0.75, -2.37], "O214": [-2.79, 0.92, 0.05], "O108": [-2.27, -1.86, 0.27], "O141": [-0.3, -2.13, 2.24], "O246": [2.26, 2.21, -0.33], "Al101": [-1.94, -1.38, 2.11], "O215": [2.9, -0.34, -1.68], "Al169": [0.94, 3.55, -0.24]}, "PBEsol's initial-state changes of the near atoms' lines, with no hole, eV": {"Al120 2p": -0.08, "Al226 2p": 0.01, "Al111 2p": 0.11, "Al136 2p": -0.01, "O87 1s": 0.14, "O173 1s": 0.29, "O166 1s": 0.07, "O168 1s": 0.01, "O90 1s": 0.01, "O252 1s": 0.0, "O214 1s": 0.04, "O108 1s": -0.1, "O141 1s": 0.06, "O246 1s": 0.01, "Al101 2p": -0.02, "O215 1s": 0.03, "Al169 2p": 0.0}}], "agreement_of_the_functionals_on_the_changes": {"margin": 0.1, "all methods": {"on_each_atom's_sign": {"agree": 2, "disagree": 0, "too_close_to_tell": 1}, "on_each_pair's_order": {"agree": 3, "disagree": 0}}, "LAK against r²SCAN": {"on_each_atom's_sign": {"agree": 2, "disagree": 0, "too_close_to_tell": 1}, "on_each_pair's_order": {"agree": 3, "disagree": 0}, "mean_difference": 0.00667, "mean_absolute_difference_as_percent_of_the_mean_size": 5.0, "mean_absolute_difference_in_changes_between_atoms_as_percent_of_their_mean_size": 6.0}, "PBEsol against r²SCAN": {"on_each_atom's_sign": {"agree": 2, "disagree": 0, "too_close_to_tell": 1}, "on_each_pair's_order": {"agree": 3, "disagree": 0}, "mean_difference": 0.0, "mean_absolute_difference_as_percent_of_the_mean_size": 10.0, "mean_absolute_difference_in_changes_between_atoms_as_percent_of_their_mean_size": 10.4}}, "median minutes for one hole on 32 CPUs, with each functional starting from the last one's orbitals": {"PBEsol": 7.4, "r²SCAN": 5.2, "LAK": 4.9}, "run_times": ["single points of the ground state in VASP, in PBEsol, then r²SCAN, then LAK, 2 runs (258 to 259 atoms): 910 to 1,265 s each on 32 vCPUs (AMD EPYC).", "single points with a core hole in VASP, in PBEsol, then r²SCAN, then LAK, 12 runs (258 to 259 atoms): 833 to 1,702 s each on 32 vCPUs (AMD EPYC, Intel Xeon)."]}